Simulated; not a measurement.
{"formula": "K2CaCu2Se4", "space_group": "C2/m", "property": "band gap", "method": {"name": "HSE06, without phonons or spin–orbit coupling", "program": "dft", "known_error": "In our tests HSE06 closed several narrow gaps, of up to 0.3 eV, and an optical one of 0.75 eV. A zero can also be false where the real crystal has a lower symmetry."}, "notes": ["The calculation keeps the crystal's symmetry, so it could miss a gap that needs orbitals or charges to order, or atoms to pair."], "structure": {"cell": {"a": 15.25, "b": 3.946, "c": 7.858, "beta": 109.98}, "sites": [["K", "4i", 0.1284, 0, 0.546], ["Ca", "2a", 0, 0, 0], ["Cu", "4i", 0.321, 0, 0.0181], ["Se", "4i", 0.2071, 0, 0.1761], ["Se", "4i", 0.4732, 0, 0.2428]], "relaxed_in": "r²SCAN+rVV10", "starting_structure": "a calculated one from the Alexandria database"}, "values": {"band_gap_eV": 0.0}, "ground_state": {"method": "r²SCAN+rVV10", "program": "dft", "energy_above_hull_meV_per_atom": 70, "band_gap_eV": 0.0, "magnetic_order": "none"}, "run_times": {"this_property": ["HSE06 single point with band energies (9 atoms, 80 k-points, bands at 10 k-points): 86 s on 16 vCPUs (Intel Xeon).", "HSE06 single point (9 atoms, 80 k-points): 73 s on 16 vCPUs (Intel Xeon).", "Together these used 42 vCPU-minutes."]}}